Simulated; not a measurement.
{"formula": "RbAlTi2O6", "space_group": "C2/c", "property": "band gap", "method": {"name": "HSE06, without phonons or spin–orbit coupling, but for the values that name the coupling", "program": "dft"}, "notes": ["HSE06's band edges were sought on its k-mesh, at points where the ground state's bands lie at or near their edges, and where its own levels pointed to a narrower gap. So a place that symmetry doesn't fix is usually taken from those bands, and is only rough.", "Coordinates of k are in the reciprocal axes of the conventional cell."], "values": {"band_gap_eV": 4.86, "gap_type": "indirect", "valence_top_at": "near k = (0.06, 1, 0.21)", "conduction_bottom_at": "zone-boundary point k = (0, 1, 0)", "least_direct_gap_eV": 4.9, "least_direct_gap_at": "zone-boundary point k = (0, 1, 0)", "band_gap_with_spin_orbit_eV": 4.86}, "structure": {"cell": {"a": 9.03, "b": 11.839, "c": 6.163, "beta": 111.06}, "sites": [["Rb", "4e", 0, 0.1015, 0.25], ["Al", "4e", 0, 0.7917, 0.25], ["Ti", "8f", 0.1408, 0.419, 0.1451], ["O", "8f", 0.06, 0.2885, 0.0047], ["O", "8f", 0.1244, 0.4659, 0.4362], ["O", "8f", 0.1503, 0.1135, 0.7468]], "relaxed_in": "r²SCAN", "starting_structure": "a calculated one from the Alexandria database"}, "ground_state": {"method": "r²SCAN", "program": "dft", "energy_above_hull_meV_per_atom": 65, "band_gap_eV": 3.69, "magnetic_order": "none"}, "notes_on_the_results": {"notes": ["At their nearest, the two edges' k-points lie 0.25 Å⁻¹ apart.", "Spin–orbit coupling doesn't change the gap in r²SCAN on this structure, and so is taken not to change HSE06's."], "on_the_method": {"known_error": "In our tests on 35 oxides of early transition metals to which it gave over 4 eV, HSE06's gap was always wider than the measured one, mostly an edge of absorption, by 1.0 eV on average."}}, "run_times": {"this_property": ["HSE06 single point with band energies (20 atoms, 3×3×3 k-mesh, bands at 7 k-points): 33 s on 16 vCPUs (Intel Xeon).", "r²SCAN+SOC single point with band energies (20 atoms, 36 k-points, with a search for the band edges over many further k-points): 16 s on 16 vCPUs (Intel Xeon).", "Together these used 13 vCPU-minutes.", "Of these, the runs added for a study of the band edges with spin–orbit coupling (methods run: r²SCAN+SOC) used 4.3 vCPU-minutes.", "A calculation may also rest on runs that weren't added for it."]}}